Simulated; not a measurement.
{"formula": "Mo2Cr3B4", "space_group": "P2_1/c", "property": "electric field gradients and quadrupole couplings", "method": {"name": "r²SCAN", "program": "dft", "known_error": "In our tests on 74 crystals, none a known magnet or with a U, 83 quadrupole couplings lay typically 10% from the measured ones, but small ones can be far off, and in four salts with nearly degenerate d orbitals Fe's Mössbauer splittings were mostly 1.6 to 3 times too large."}, "notes": ["The gradients are for atoms at rest. Vzz is the tensor's principal value of largest size. A coupling is the size of eQVzz/h, for the isotope's tabulated quadrupole moment Q (Stone, IAEA, INDC(NDS)-0833, 2021). A site's number counts its element's sites in the structure's order.", "The gradients are those of the magnetic state, whose order, uneven filling of the orbitals or slight distortion can give a site a gradient or an asymmetry that the structure's symmetry forbids. Where it makes a site's atoms differ, the largest is given. An NQR line leaves out the hyperfine field of that order, which would split it.", "The remaining notes are on the crystal's structure and ground state.", "r²SCAN puts the magnetic metals Cr, Fe and Co too low in energy beside many of their compounds, so one that has been made can seem unstable, most of all where that element is among its competing phases."], "caution": "Some of these results are doubtful; see the notes after them.", "structure": {"cell": {"a": 5.646, "b": 5.679, "c": 5.584, "beta": 106.9}, "sites": [["Mo", "4e", 0.3036, 0.1715, 0.4148], ["Cr", "2a", 0, 0, 0], ["Cr", "4e", 0.2522, 0.6793, 0.2487], ["B", "4e", 0.0023, 0.1151, 0.616], ["B", "4e", 0.4244, 0.5342, 0.6184]], "relaxed_in": "r²SCAN", "starting_structure": "a guess, made by putting other elements into another crystal's structure, and relaxing or resizing it with learned potentials"}, "values": {"sites": {"Mo": {"Vzz_1e21_V_per_m2": 4.71, "asymmetry": 0.3, "isotope": "95Mo", "quadrupole_coupling_size_MHz": 2.51, "highest_NQR_line_MHz": 0.74}, "Cr1": {"Vzz_1e21_V_per_m2": 1.15, "asymmetry": 0.54, "isotope": "53Cr", "quadrupole_coupling_size_MHz": 4.15, "highest_NQR_line_MHz": 2.18}, "Cr2": {"Vzz_1e21_V_per_m2": 1.7, "asymmetry": 0.94, "isotope": "53Cr", "quadrupole_coupling_size_MHz": 6.18, "highest_NQR_line_MHz": 3.51}, "B1": {"Vzz_1e21_V_per_m2": 0.27, "asymmetry": 0.97, "isotope": "11B", "quadrupole_coupling_size_MHz": 0.267, "highest_NQR_line_MHz": 0.153}, "B2": {"Vzz_1e21_V_per_m2": -0.41, "asymmetry": 0.97, "Vzz_axis": "at 71° to its shortest bond (to B)", "isotope": "11B", "quadrupole_coupling_size_MHz": 0.398, "highest_NQR_line_MHz": 0.228}}}, "ground_state": {"method": "r²SCAN", "program": "dft", "energy_above_hull_meV_per_atom": 11, "magnetic_order": "antiferromagnetic", "kind_of_order_is_decided_in_this_method": false}, "notes_on_the_results": {"notes": ["By Löwdin's projections, B1's p orbital along the axis of Vzz holds 0.85 electrons, and the two across it 0.90 each on average; B2's p orbital along the axis of Vzz holds 0.92 electrons, and the two across it 0.87 each on average. These counts move charge from anions to cations, so they compare only between sites with like neighbours, and to about 0.03 electron. In our tests an imbalance of under 0.2 electron followed the gradient poorly.", "At Mo, Cr1 and Cr2, a coarser mesh of k-points may change the gradient by up to a quarter, or by 0.04 × 10²¹ V/m² where it is small.", "Where the asymmetry is near 1, Vzz's sign and axis say little.", "The remaining notes are on the crystal's structure and ground state.", "The magnetic order is undecided, since the lowest states are too close to rank with confidence. DFT often gives a metal weak moments that the real one lacks, so this one's may not be real."]}, "run_times": {"this_property": ["r²SCAN single point with electric field gradients, 6 runs (36 atoms, spin-polarised): from 1.9 min (144 k-points) to 8.3 min (324 k-points) on 16 vCPUs (AMD EPYC), summing to 29 min.", "r²SCAN single point, 2 runs (36 atoms, 270 k-points, spin-polarised): 3.7 to 6.7 min each on 16 vCPUs (AMD EPYC).", "Together these used 10 vCPU-hours."]}}